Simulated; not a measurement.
{"formula": "Nb5Se4", "space_group": "I4/m", "property": "optical response and colour of a metal", "method": {"name": "r²SCAN", "program": "dft", "known_error": "In our tests on 21 metals, its reflectance near 633 nm missed the measured one by 4 percentage points in the median, but by 19 to 28 in copper, TiN and AuAl₂, and in an earlier test by 38 in VN."}, "notes": ["The spectrum is that of independent particles, without local fields or spin–orbit coupling. The free electrons' damping isn't calculated, but taken as 0.1 eV. The transitions between bands are smeared by 0.1 eV, and their lifetimes, which would smooth peaks and dips, are left out.", "A reflectance is a flat surface's at normal incidence, and the colour is that of its mirror reflection in daylight. They and ε are means over polarisations. The film is free-standing and has that mean ε, and the sunlight is AM1.5G. The sphere is far smaller than the wavelength, and a value for a range is a mean over photon energy.", "The lowest plasmon is taken as the first energy at which ε₁ rises through zero with an ε₂ under 2, or under 5 if that zero is sharp. The strongest peak of energy loss can lie far higher. Over 8 eV ε₁ often grazes zero, so the plasmon can be many eV wide, and another zero could have counted. Its energy hasn't been tested against measurement."], "structure": {"cell": {"a": 9.943, "c": 3.45}, "sites": [["Nb", "2a", 0, 0, 0], ["Nb", "8h", 0.3048, 0.3737, 0], ["Se", "8h", 0.0589, 0.2809, 0]], "relaxed_in": "r²SCAN", "starting_structure": "a calculated one from the Materials Project"}, "values": {"unscreened_plasma_energy_of_free_electrons_eV": 3.1, "least_unscreened_plasma_energy_over_polarisations_eV": 2.77, "polarisation_of_plasmon_and_onset": "along c", "lowest_plasmon_eV": 21.89, "interband_onset_eV": null, "reflectance_percent": {"450 nm": 48, "550 nm": 49, "633 nm": 53, "650 nm": 53}, "permittivity_at_633_nm": {"ε1": 0.46, "ε2": 19}, "interband_ε2": {"0.5 eV": 74, "0.75 eV": 51, "1 eV": 36, "1.25 eV": 22, "1.5 eV": 19, "2 eV": 18, "3 eV": 13, "5 eV": 9.0}, "colour_CIELAB": {"L*": 76, "a*": 1, "b*": 2, "C*": 2}, "sunlight_absorbed_by_an_opaque_piece_percent": 44, "daylight_through_a_10_nm_film_percent": 26, "width_of_hyperbolic_range_eV": 0.0, "absorption_of_a_small_sphere_in_water_um2_per_um3": {"400 to 700 nm": 15, "700 to 1350 nm": 5.9}, "mean_interband_ε2_from_800_to_2500_nm": 38}, "ground_state": {"method": "r²SCAN", "program": "dft", "energy_above_hull_meV_per_atom": 12, "magnetic_order": "none"}, "notes_on_the_results": {"notes": ["The free electrons' plasma energy is 3.10 eV (2.8 across c and 3.7 along c). The plasmon is given for light polarised along c, where the crystal conducts best. That polarisation's ε₁ first rises through zero at 1.88 eV, but with an ε₂ of 16 that is too damped to count as a plasmon. The lowest zero that is sharp, or has little loss, is the plasmon at 21.89 eV.", "For light polarised along c, the ε₂ of the transitions between bands is already over 1 at 0.3 eV, the lowest energy that is looked at, so no onset is given. A clear window, in which it stays under 1 just above the plasmon, is looked for only where the plasmon lies under 5 eV.", "At 633 nm, by axis, ε is −0.24 + 21i across c and 1.9 + 16i along c. Depending on the polarisation, it reflects 55% across c and 48% along c, a contrast of 7 points.", "The absorption of a small sphere of it in water has no strong, clear peak between 0.5 and 5 eV, but rises to 42 μm² per μm³ by 5 eV. The sphere's plasmon needs ε₁ near −3.5 and a small ε₂.", "From 2.39 eV to 3.35 eV, ε₁ is negative for one polarisation and positive for another, and that is the widest of several such stretches. But to count as hyperbolic it has to be larger in size than ε₂ in both, and no such range is 0.05 eV wide. Within that stretch it comes nearest at 2.92 eV, where ε is 1.8 + 14i across c and −2.0 + 13i along c."]}, "run_times": {"this_property": ["r²SCAN single point with independent-particle optics (9 atoms, 324 k-points, 75 empty bands): 23 min on 4 vCPUs (AMD EPYC)."]}}